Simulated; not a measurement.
{"formula": "Ag2VF6", "space_group": "P4_2/mnm", "property": "magnetic ordering temperature, exchange couplings and magnons", "method": {"name": "r²SCAN+U (U = 1 eV on V) fit to collinear orders' energies, with a classical Monte Carlo", "program": "The DFT code and UppASD 6.0.2", "known_error": "On oxides and fluorides with a U it was mostly too low, and came within a quarter of the measured ordering temperature for 7 of 9 in our first test but only 1 of 11 in a second, where it gave 0.1 to 2 times the measured one, and it was far too high for a ferromagnetic iodide."}, "notes": ["These values belong to the calculated collinear order, which may well not be the real one, and another order would have others.", "The couplings are from the energies of collinear orders, with the relaxed crystal held. 10 runs were made, in cells of up to 36 atoms. The k-meshes have 24 to 75 points.", "The magnons are from linear spin-wave theory without anisotropy.", "The Curie–Weiss temperature is much rougher than an ordering temperature, and can have the wrong sign where couplings compete.", "A coupling's neighbours are the number of such pairs that an atom of its first site has, on average.", "With the same couplings, quantum spins S would have mean-field and Curie–Weiss temperatures (S + 1)/S times as large as these classical ones.", "With a U the couplings and magnons may still be too strong. Classical spins order too low, which can hide that in the temperature.", "The remaining notes are on the crystal's structure and ground state.", "In our tests on five chlorides and bromides, the gap in r²SCAN with a U was up to 1.5 eV too narrow. We have tested no fluoride, whose gap may be several eV too narrow.", "r²SCAN+U can choose the wrong magnetic order, or give one to a crystal that really has none.", "A U can give moments to a compound with one d electron that really has none, as it does the metal SrVO₃, and VO₂, whose ions really pair."], "caution": "The crystal's structure or ground state is in some doubt; see the notes after the results.", "structure": {"cell": {"a": 5.137, "c": 10.299}, "sites": [["Ag", "4e", 0, 0, 0.3385], ["V", "2a", 0, 0, 0], ["F", "4f", 0.2487, 0.2487, 0], ["F", "8j", 0.3218, 0.3218, 0.3678]], "relaxed_in": "r²SCAN+U (U = 1 eV on V)", "starting_structure": "a calculated one from the Open Quantum Materials Database"}, "values": {"neel_temperature_K": 1.4, "mean_field_temperature_K": 1.8, "curie_weiss_temperature_K": 0.44, "model_keeps_the_order": true, "magnon_bandwidth_meV": 1.4, "fastest_magnon_speed_km_per_s": 0.29, "mean_spins_with_what_they_induce_μB": {"V": 1.0}, "chief_couplings": [{"pair": "V–V", "distance_Å": 5.14, "neighbours": 4, "spins": "parallel", "J_meV": 0.07}, {"pair": "V–V", "distance_Å": 6.3, "neighbours": 8, "spins": "opposed", "J_meV": -0.02}, {"pair": "V–V", "distance_Å": 7.26, "neighbours": 2, "spins": "parallel", "J_meV": 0.01}]}, "ground_state": {"method": "r²SCAN+U", "program": "dft", "energy_above_hull_meV_per_atom": 8, "magnetic_order": "antiferromagnetic", "kind_of_order_is_decided_in_this_method": false}, "notes_on_the_results": {"notes": ["They are fitted to E = −Σ J e·e over pairs of unit vectors, so a positive J favours parallel spins. There are 3 couplings, out to 7.3 Å, which take in those of longer bonds. The fit misses the energies by 0.00 meV per spin, where those energies span 0.36 meV per spin.", "All of one atom's couplings add up to: V +0.46 meV. In such a sum each counts as positive where it favours this order. In the model, parallel spins lie 0.17 meV per spin above this order, with the structure held.", "In the model this order is stable against every small turn, so no spiral, canting or other order lies lower.", "The remaining notes are on the crystal's structure and ground state.", "The crystal lies 8 meV per atom above another structure of this formula, one from our own calculations in space group P-1.", "The magnetic order is undecided, since the lowest states are too close to rank with confidence.", "The gap depends on the order: in r²SCAN+U and on the same k-points, another state, with a net moment of 1.0 μB per formula unit, has a gap that is 0.08 eV narrower."]}, "run_times": {"this_property": ["r²SCAN+U single point, 2 runs (18 atoms, 75 k-points, spin-polarised): 23 s each on 4 vCPUs (AMD EPYC).", "r²SCAN+U single point, 8 runs (36 atoms, spin-polarised): from 17 s (36 k-points) to 32 s (24 k-points) on 16 vCPUs (AMD EPYC), summing to 3.1 min.", "UppASD, classical Heisenberg Monte Carlo temperature scan with the model's ground state and spin waves (2 spins and 14 couplings per cell, supercells of some thousands of spins): 22 s on 16 vCPUs (AMD EPYC).", "Together these used 59 vCPU-minutes."]}}